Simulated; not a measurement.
{"formula": "CsRbCoBr4", "space_group": "P2_1/m", "property": "refractive index and optical absorption", "method": {"name": "r²SCAN+U+rVV10 by independent particles, moved to HSE06's gap, without excitons, local fields, phonons or spin–orbit coupling", "program": "dft", "known_error": "We have no test on magnets, and in our tests on 54 other crystals with direct gaps over 1.2 eV, it missed the refractive index measured below the gap by 3% on average."}, "notes": ["In a magnet one shift for all transitions is crude, and those within an ion's own shell, which colour many such crystals, are missing.", "The onsets share the error of HSE06's gap. In our tests on 44 magnetic insulators of 3d metals, HSE06 missed the measured gap, mostly an edge of absorption, by 0.7 eV on average, and was usually too wide.", "The remaining notes are on the crystal's structure and ground state.", "In our tests on five chlorides and bromides, the gap in r²SCAN with a U was up to 1.5 eV too narrow.", "r²SCAN+U+rVV10 can choose the wrong magnetic order, or give one to a crystal that really has none."], "values": {"refractive_index_at_long_wavelengths": 1.72, "electronic_permittivity": 2.97, "refractive_index_at_589_nm": 1.75, "refractive_index_at_589_nm_by_polarisation": {"at 44° from a": 1.75, "at 5° from b": 1.76, "at 23° from c": 1.76}, "birefringence_at_long_wavelengths": 0.01, "birefringence_at_589_nm": 0.011, "abbe_number": 32, "onset_of_direct_absorption_at_1_per_μm_eV": 4.27, "onset_above_band_gap_eV": 0.06, "onset_of_direct_absorption_at_10_per_μm_eV": 4.42, "direct_absorption_at_589_nm_per_μm": 0, "efficiency_of_an_ideal_solar_cell_0.5_μm_thick_by_direct_absorption_percent": 0.0}, "structure": {"cell": {"a": 6.875, "b": 7.491, "c": 10.297, "beta": 111.71}, "sites": [["Cs", "2e", 0.164, 0.25, 0.4021], ["Rb", "2e", 0.3031, 0.25, 0.9703], ["Co", "2e", 0.6718, 0.25, 0.781], ["Br", "2e", 0.8493, 0.25, 0.0342], ["Br", "2e", 0.9022, 0.25, 0.6541], ["Br", "4f", 0.4501, -0.0088, 0.7224]], "relaxed_in": "r²SCAN+U+rVV10 (U = 2.3 eV on Co)", "starting_structure": "a calculated one from the Alexandria database"}, "ground_state": {"method": "r²SCAN+U+rVV10", "program": "dft", "energy_above_hull_meV_per_atom": 0, "magnetic_order": "antiferromagnetic"}, "notes_on_the_results": {"notes": ["Every transition is moved up by 0.97 eV, which makes the least direct gap 4.24 eV, as in HSE06. The band gap in HSE06 is 4.21 eV, and without phonons nothing is absorbed between the two.", "The transition across r²SCAN+U+rVV10's least direct gap is forbidden or nearly so: its Kane energy 2|p|²/m is under 0.01 eV. The first transition at that point whose mean Kane energy is 1 eV or more lies 2.80 eV higher.", "Some polarisation reaches 1 per μm at 4.26 eV, and at 4.38 eV all of them do, a spread of 0.12 eV. The first polarisation lies at 39° from a and the last at 15° from c, 87° apart.", "Up to 11 eV, the mean ε₂, smoothed by 0.1 eV, has peaks of 0.85 at 5.0 eV, 0.97 at 6.4 eV, 2.6 at 7.5 eV and 3.9 at 9.2 eV."]}, "run_times": {"this_property": ["HSE06 single point with band energies (28 atoms, 9 k-points, bands at 8 k-points, spin-polarised): 2.4 min on 32 vCPUs (Intel Xeon).", "r²SCAN+U+rVV10 single point with independent-particle optics (28 atoms, 40 k-points, 20-point k-mesh for the optics, 313 bands, k·p interpolation between the k-points, spin-polarised): 3.8 min on 16 vCPUs (Intel Xeon).", "r²SCAN+U+rVV10 single point with independent-particle optics (28 atoms, 40 k-points, 1 k-point for the optics, 87 empty bands, spin-polarised): 2.8 min on 16 vCPUs (Intel Xeon).", "Together these used 3.0 vCPU-hours."]}}